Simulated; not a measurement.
{"formula": "Na3PaF8", "space_group": "Pm-3m", "property": "spin–orbit splittings at the band edges", "method": {"name": "r²SCAN with spin–orbit coupling", "program": "dft", "known_error": "In our tests on 11 semiconductors with no atom heavier than tellurium, r²SCAN's split-off energies were typically 5% under the measured ones (in Carrier and Wei, arXiv:cond-mat/0403409), while its gaps are usually too narrow, and its spin splittings have had only one test against measurement (Sakano et al., arXiv:1205.3005)."}, "notes": ["The bands, and so the gap, were made self-consistent with spin–orbit coupling, with no atom moved.", "The crystal has an inversion, which with time reversal keeps every level twofold, so no band's spins are split.", "The remaining notes are on the crystal's structure and ground state.", "Few compounds of Pa have been made, so a missing competing phase is likelier than usual.", "Where empty 5f levels set the gap, that in r²SCAN can be far narrower than a hybrid functional's, and we haven't tested it against measurement.", "With spin–orbit coupling a gap in r²SCAN is usually too narrow, so it needn't be nearer the real one than the gap without."], "structure": {"cell": {"a": 5.419}, "sites": [["Na", "3c", 0, 0.5, 0.5], ["Pa", "1a", 0, 0, 0], ["F", "8g", 0.2352, 0.2352, 0.2352]], "relaxed_in": "r²SCAN", "starting_structure": "a calculated one from the Alexandria database"}, "values": {"r²SCAN_gap_without_the_coupling_eV": 4.93, "r²SCAN_gap_with_the_coupling_eV": 4.72, "valence_top_at": "Γ", "conduction_bottom_at": "X", "valence_spin_splitting_meV": 0, "valence_spin_splitting_coefficient_α_eV_Å": 0, "conduction_spin_splitting_meV": 0, "conduction_spin_splitting_coefficient_α_eV_Å": 0}, "ground_state": {"method": "r²SCAN", "program": "dft", "energy_above_hull_meV_per_atom": 0, "magnetic_order": "none"}, "notes_on_the_results": {"notes": ["Without the coupling, neither edge is a threefold level that lies clear of the other bands, so no split-off energy is given."]}, "run_times": {"this_property": ["r²SCAN+SOC single point with band energies (12 atoms, 54 k-points, with a search for the band edges over many further k-points): 6 s on 16 vCPUs (Intel Xeon)."]}}